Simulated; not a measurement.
{"formula": "V3Ge", "space_group": "Pm-3n", "property": "the elastic constants, and the bulk, shear and Young's moduli, in a hybrid", "method": {"name": "small strains in a hybrid, starting from the crystal as relaxed in HSEsol", "program": "dft", "run_in": "HSEsol", "in_general": "The crystal is strained slightly along each independent direction, in the hybrid that relaxed it and its own magnetic order. Each cell's atoms are relaxed on a coarse k-mesh, and r²SCAN's change of stress on a fine one corrects for that, except in a magnetic or correlated insulator, or where a strain nearly closes r²SCAN's gap. The moduli are Hill's means at 0 K. The DFT code relaxes the crystal and each strained cell's atoms, and gives the stresses. Our own scripts combine them and fit the constants.", "caveats": ["Those differ slightly, which adds to the error of any difference between the runs, and can by itself fail a check."]}, "caution": "Some of these results are doubtful; see the notes after them.", "values": {"bulk_modulus_in_GPa": null, "shear_modulus_in_GPa": null, "Young's_modulus_in_GPa": null}, "structure": {"cell": {"a": 4.699}, "sites": [["V", "6c", 0.25, 0, 0.5], ["Ge", "2a", 0, 0, 0]], "relaxed_in": "HSEsol", "starting_structure": "a measured one from the Crystallography Open Database"}, "notes_on_the_results": {"notes": ["There are no reliable elastic constants in HSEsol. A strained cell lies 1.8 meV per atom higher than it would if its stress were linear in the strain, so the stresses give no reliable elastic constants. That can happen where a strain lets an open shell's orbitals or spins settle into another state, or where the crystal is near an instability.", "A linear fit to the stresses all the same gives, in GPa, C₁₁ = 312, C₁₂ = 115, C₄₄ = 49.1 (atoms relaxed under strains of about 2%, averaged over magnetic domains). Hill's mean of those gives a bulk modulus of 181 GPa and a shear modulus of 65.2 GPa. These numbers may be far off, and don't count as results."], "on_the_method": {"caveats": ["Its ground state is ferrimagnetic by opposed spins, unequal in size or number, on sites that are all alike in the starting structure."]}}, "run_times": {"this_calculation": ["r²SCAN relaxation in a fixed cell for the elastic constants, 10 runs (16 atoms, 972 k-points, spin-polarised): from 2.9 min (3 steps) to 27 min (6 steps) on 16 vCPUs, summing to 1.7 h.", "HSEsol relaxation in a fixed cell for the elastic constants, 8 runs (16 atoms, 16 k-points, spin-polarised): from 6.3 min (4 steps) to 15 min (8 steps) on 16 vCPUs, summing to 81 min.", "r²SCAN single point for the elastic constants, 18 runs (16 atoms, spin-polarised): from 20 s (16 k-points) to 42 s (36 k-points) on 4 vCPUs (AMD EPYC), summing to 8.9 min.", "r²SCAN single point for the elastic constants, 10 runs (16 atoms, 972 k-points, spin-polarised): 55 s to 3.3 min each on 16 vCPUs, summing to 18 min.", "HSEsol single point for the elastic constants, 4 runs (16 atoms, 36 k-points, spin-polarised): 6.9 to 25 min each on 16 vCPUs (Intel Xeon), summing to 58 min.", "Together these used 70 vCPU-hours."]}}